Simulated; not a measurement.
{"film": "Mo", "face": "Mo(110)", "precursor": "MoF5", "co_reactants": ["CH3CH(CH3)OH"], "about": "A calculated cycle of thermal atomic layer deposition (ALD), in growth on one face of the film itself, so it says nothing of nucleation on another material. Its values are calculated, and use a measurement only where they say so. The precursor and the process may never have been tried, and volatility wasn't calculated. * marks an adsorbed species, (g) a gas and (s) a solid. Formulas show which atoms are joined, and no multiple bonds.", "caveat": "In rev-vdW-DF2's tests of this slab with Cl, CO and an adatom, a finer k-mesh than the energies' moved an energy of adsorption by up to 0.03 eV (1.5%), a wider cell (where the site was the same) by 0.02 eV (0.8%), and more held layers by 0.02 eV (0.9%), where the percentages are of those energies' mean size.", "series": ["Thermal ALD on Mo(110) with CH3CH(CH3)OH, in which the metal's precursor changes", "Thermal ALD on Mo(110) from MoF5, in which the co-reactant changes", "Thermal ALD from MoF5 and CH3CH(CH3)OH, in which the film or its face changes"], "conditions": "MoF5 at 10 Pa for 2 s, then CH3CH(CH3)OH at 100 Pa for 10 s, each followed by 5 s in vacuum. Single MoF5 units are in equilibrium with larger molecules, which are taken to land as such units with no barrier.", "method": {"slab": "The slab was cut from the crystal at rev-vdW-DF2's lattice (a = 3.149 Å), and is 6.7 Å thick, with its lowest 50% of atoms held.", "dft": "Plane-wave PAW DFT in our DFT code. Each adsorbed fragment and each step was calculated alone on a slab about 11 to 14 Å wide. Learned potentials proposed poses and paths, and rev-vdW-DF2 gave the structures and the adsorbates' harmonic vibrations. r²SCAN+rVV10, optB88-vdW and RPBE are single points on those. optB88-vdW is close kin to rev-vdW-DF2, so their agreement shows little. RPBE has no dispersion, and can leave a molecule unbound on those structures, which acts as a false barrier to its landing, so its kinetics means little for bulky precursors.", "network": "The steps were listed by rule: the loss of each ligand, the scissions of small fragments, chosen transfers of H and of ligands, and the ways to volatile products. A step outside that list may be faster. A metal complex or silane that any of our cycles doses is taken only in the pose in which it lands, even where a step makes it on the face. Some have a form that is lower by 0.2 to about 2 eV, so such a step can be far too slow. A larger ligand breaks down only by the one or two routes that a rough search with the learned potential PET-MAD found easiest, and takes H in one order. That choice matters: for one Ru precursor, adding other cycles' carbon fragments cut the growth 7 to 600 times, and the precursor's own deposition thousands of times.", "rates": "Harmonic transition-state theory, on the adsorbates' own modes less a saddle's lowest, with those under 50 cm⁻¹ raised to that, and ideal gases with their full entropy. There's no tunnelling, and equivalent paths count once. Diffusion and a molecule's landing in its adsorbed state are assumed to have no barrier. An atom joins or leaves a solid, with no barrier, as a bare adatom. On a flat face a lone one usually lies well above the solid, so the last ligand may leave more easily at a real step or island. A metal atom can also do so with one of the face's O, as at a kink, and in a further run with one halogen. Either can give etching, which may or may not be real. Where DFT's layers of a compound film's own elements, or of Al or Zn, gather into islands, atoms also pass straight between those and the solids, which can speed etching as well as growth, though a step's values are a lone adatom's. Other atoms first have to leave theirs.", "simulation": "Our own mean-field rate equations, with 15 sites a nm² and nothing fitted to measurements, ran from the clean face for up to 100 cycles. Residues can go on building up for thousands, so even a growth that isn't marked as still changing may later fall, or stop. By-products never return, one with a metal, Si or B but no C or H leaves no faster than its vapour pressure in that functional allows (where it isn't also a reactant, and the calculated solids and 100 Pa of O2 can make it up; RPBE's is often many powers of ten above the others', and can give false etching), and the face keeps its structure. In a cycle, residues stay on top and block the face, and a solid that their chemical potentials favour is only noted. The precursor was also run by itself, on the steps that all its cycles on this face share, and once more with its metal's carbides, nitrides, oxides and phosphides free to grow and one atomic layer of the film within reach. Any carbon of its own can also become graphite, with no barrier, in a third such run, and in no other. In those three its own O, and its N except on a nitride, are crowded as its other fragments are. No other solid has a surface of its own, so the model can miss the growth of an oxide that ends a real window. The cycles ended sooner only where they repeated exactly, or were very slow to integrate. Any others are marked as still changing if their deposit varied by over 5% plus 0.005 atoms a nm² in the last 30, unless they swing. A swing's mean can depend on the time steps. Bare foreign adatoms that are under 1e-20 a site name no solid, unless the face also holds islands of them, or bare carbon chains.", "crowding": "A fragment's binding weakens as in DFT's layers of it, or of one with the same two or more atoms other than H, and steeply beyond the densest, which a small cell can make too sharp for a large ligand. Any other, and NH3, is raised by the layer's spreading pressure times its van der Waals footprint, and if it's volatile by at most its binding. Any attraction in DFT's layers is left out, unless single atoms gather into islands. A gas with a calculated vapour pressure counts as volatile above 1e-4 Pa, a sharp switch that can itself start or stop the growth. Only this cycle's own layers lend their curves, so another cycle on this face may crowd the same fragment differently. A molecule that may lie on top of the layer takes almost no room, so one that evaporates slowly can pile up past a layer. A metal complex's saddle is raised as its reactants are, and any other by the mean of its two sides. There are no hydrogen bonds between unlike species, so NH3 and H2O are hindered too much. In 5678 of our rev-vdW-DF2 calculations of a fragment or a saddle in a layer of another, made after this rule was chosen, the mean rise was 0.52 eV, and 0.80 eV by this rule, whose mean error was 0.50 eV (77% of the rises' mean size). 40% of those layers were of O, CO, Cl or F, and 75% on pure metals. A full layer can jam, since a step's products need their whole size in it, which can give a false lack of growth. Growth can be very sensitive to those sizes: making one residue 7% smaller cut one cycle's a hundredfold, and giving fragments that differ only in H their own sizes, in place of one, moved some onsets by over 200 K, in several functionals alike. The model also assumes that H crowds only H, that bare metal atoms crowd only each other, that a co-reactant's own O, N, halogen, Si, B, Al or Zn species crowd only each other (but for O beside a halide or oxide precursor), and that all the rest crowd each other. In DFT's layers those groups do crowd each other. The assumption stands in for a real layer's defects and for reactions on top of it, so the groups' amounts can add up to more than a real face holds. One further run has a single group. Where a layer was calculated in two cells, and its lone fragment binds more strongly in the wider one than in the narrower, that gain is left out, as is any smaller repulsion."}, "checks_against_measurements": ["This model missed our pass mark against published processes (70% of each outcome right, and temperatures within 50 K, better than guessing their median and 75% in order). So did an earlier version, whose cases guided its changes. It ran at its own doses, on flat faces, and is fitted to no case, but wasn't built blind to any. Growth counted, self-limited or not, at any temperature that the paper tried, unless one foreign solid stayed favoured. The figures are rev-vdW-DF2's. Its new cases are too few for a pass. Of 6 processes that grew the metal, it grew it in 3, but all of those are just old cases with one more dose. In 6 that grew an oxide or a nitride, it grew no metal, but nothing else either. For 7 precursors, its temperatures of decomposition were a mean 219 K from the published ones (42% of the absolute temperature; +162 K with its sign), or 120 K (23%; +40 K) if their carbon can become graphite, against 85 K for guessing their median. Many of the published ones are only upper bounds, and one is disputed. On the old cases, which are no test of the changes, it grew the metal in 19 of the 24 that did (RPBE in 4, and rev-vdW-DF2 in 2 if every adsorbate crowds every other), and wrongly in 3 of the 11 that didn't. It was off by 78 K (16%; +58 K) in 18 lowest reported temperatures of growth, against 47 K for guessing, and by 267 K (50%; +255 K) in 8 of decomposition, or 126 K (24%; +37 K) with graphite, against 86 K. Temperatures outside 50 to 650 °C count as those ends, and without graphite 9 of the 15 precursors didn't decompose below 650 °C. Most of the processes that grew the metal burn the ligands of Ru, Rh or Ir, and none confirms the model's growth from a chloride, or of a silicide or an aluminide.", "Against the tabulated enthalpies of 26 whole reactions of 12 precursors (halides, carbonyls and RuO₄), for each molecule of precursor, the mean absolute error was 1.57 eV (47% of the mean size) in rev-vdW-DF2, 1.59 (47%) in r²SCAN+rVV10, 1.94 (57%) in optB88-vdW and 1.76 (52%) in RPBE. Every one was too far uphill in every method, so the methods' spread doesn't show this error. VASP repeated three of them in all but RPBE, and was a further 0.05 to 0.36 eV uphill (2% to 13% of the error). In rev-vdW-DF2, 93 differences between them of over 0.3 eV (5.1 on average) were 15% off, and 95% had the right sign. So rev-vdW-DF2 missed our pass mark (0.5 eV and 15%). For 3 that burn two precursors' ligands, the mean absolute error was 5.53 eV (8.9% of the mean size) in rev-vdW-DF2, 4.46 (7.1%) in r²SCAN+rVV10, 5.67 (9.1%) in optB88-vdW and 4.88 (7.8%) in RPBE. So rev-vdW-DF2 missed our pass mark (the same).", "Against 15 barriers of small molecules on Ru, Rh, Ir and NiAl, derived from measurements (three are those of functionals that match molecular beams, one of them RPBE), the mean absolute error was 0.41 eV (46% of the mean size) in rev-vdW-DF2, 0.50 (55%) in r²SCAN+rVV10, 0.35 (39%) in optB88-vdW and 0.16 (18%) in RPBE. On average rev-vdW-DF2 put the 7 from the gas 0.56 eV (77%) too low, the 5 splittings on the surface 0.29 eV (31%) too low and the 3 recombinations 0.28 eV (22%) too high. In rev-vdW-DF2, 29 differences between them of over 0.2 eV (0.87 on average) were 58% off, and 86% had the right sign. So rev-vdW-DF2 missed our pass mark (0.2 eV and 25%, with differences under 50% off and 85% right in sign). RPBE met it. Trends between faces are barely tested. No measured case had a halogen, a precursor or a large ligand, or was on Mo or a silicide.", "Against 9 binding energies of H, O and small molecules on Ru, Rh and Ir, derived from measurements, the mean absolute error was 0.33 eV (29% of the mean size) in rev-vdW-DF2, 0.49 (43%) in r²SCAN+rVV10, 0.33 (29%) in optB88-vdW and 0.29 (25%) in RPBE. In rev-vdW-DF2, all of them were too strong. RPBE's error is mostly that of NH₃ and two alkanes, which it binds too weakly or not at all. In rev-vdW-DF2, 7 differences between them of over 0.2 eV (0.61 on average) were 25% off, and 100% had the right sign. So rev-vdW-DF2 missed our pass mark (0.2 eV and 25%, with differences under 50% off and 85% right in sign). Trends between faces are barely tested. No measured case had a halogen, a precursor or a large ligand, or was on Mo or a compound."], "this_network": {"fragments": 67, "steps": {"with a saddle": 96, "with no saddle on their lowest proposed path": 1, "with an estimated top": 2, "dropped, since a fragment of theirs falls apart by itself": 2}, "layers": 11}, "how_steps_are_given": "Each functional's list is the reaction energy and the barrier (electronic, in eV), and log10 of the rate constant per second at 200, 300 and 400 °C. All are for the bare face, and count from reactants that lie apart, so crowding changes them. A rate is the constant times each reactant's coverage, and a landing's is for one site at its dose's pressure. The bonds and the prefactor are rev-vdW-DF2's, and the prefactor goes with the electronic barrier at 300 °C. The lists of fastest steps rank only scissions, chosen transfers and desorption, and not additions or most other reverse steps, which may be faster.", "cycle": {"simulation": "rev-vdW-DF2's at 400 °C", "outcome": "no growth of Mo", "route": "A closed route for one unit of film, which doesn't run at any useful rate. It's pieced together from the commonest steps in any of that simulation's cycles, with a preference for taking up a co-reactant and for ordinary by-products.", "net": {"reaction": "MoF5(g) + 5/2 CH3CH(CH3)OH(g) → Mo(s) + 5/2 CH3C(CH3)O(g) + 5 HF(g)", "electronic energy, and free energy at 200, 300 and 400 °C with each gas at 1 bar, in eV": {"rev-vdW-DF2": [2.46, -0.53, -1.09, -1.66], "r²SCAN+rVV10": [2.99, 0.0, -0.56, -1.12], "optB88-vdW": [2.76, -0.23, -0.79, -1.36], "RPBE": [2.14, -0.85, -1.41, -1.97]}, "agreement": "The functionals agree on the sign at 300 °C, where they differ by up to 0.85 eV, or 88% of its mean size.", "by_other_methods": {"about": "Enthalpy at 298 K, partly from measurement. The gases and the solid's free atoms are in each method, in Gaussians, with rev-vdW-DF2's vibrations. The atoms condense by their elements' measured enthalpies of sublimation (CRC Handbook, 2000), and a compound forms from its elements in rev-vdW-DF2. It has no spin–orbit coupling, whose lowering of a heavy atom would put deposition further downhill. No rate or simulation uses it. Against the tabulated enthalpies of 12 reductions of gaseous halides and oxides by H₂, the mean absolute error was 0.46 eV (20% of the mean size) in ωB97M-V, 0.55 (23%) in ωB97M(2) and 0.35 (15%) in CCSD(T). So ωB97M-V missed our pass mark (0.5 eV and 15%). On the 26 reactions by which the slabs' methods were checked, the mean absolute error was 0.72 eV (21% of the mean size) in ωB97M-V, 0.85 (25%) in ωB97M(2) and 0.32 (9.4%) in CCSD(T). On the 3 that burn ligands, the mean absolute error was 1.68 eV (2.7% of the mean size) in ωB97M-V, 1.68 (2.7%) in ωB97M(2) and 0.32 (2.1%) in CCSD(T) (on the 1 that gave a value). No scored case had Rh or Ir.", "enthalpy_at_25_°C_eV": {"CCSD(T)": 0.44, "ωB97M-V": 0.91, "ωB97M(2)": 1.09}}}, "doses": [{"dose": "MoF5", "sum": "MoF5(g) → Mo(s) + 5 F*", "steps": [{"step": "MoF5(g) → MoF5*", "rev-vdW-DF2": [-4.0, 0.0, 3.8, 3.7, 3.7], "r²SCAN+rVV10": [-4.52, 0.0, 3.6, 3.7, 3.7], "optB88-vdW": [-4.08, 0.0, 3.8, 3.7, 3.7], "RPBE": [-2.62, 0.0, 3.8, 3.7, 3.7]}, {"step": "MoF5* → MoF4* + F*, with no saddle by assumption", "note": "Many starts of MoF5* fell apart as they relaxed on the learned potential PET-MAD, so the simulation lets it split and rejoin with no saddle, beside any path that has one. DFT didn't test that.", "reaction_energy_eV": {"rev-vdW-DF2": -0.63, "r²SCAN+rVV10": -0.6, "optB88-vdW": -0.64, "RPBE": -0.44}}, {"step": "MoF4* → MoF3* + F*", "rev-vdW-DF2": [-0.1, 0.51, 7.5, 8.5, 9.1], "r²SCAN+rVV10": [-0.07, 0.53, 7.3, 8.3, 9.0], "optB88-vdW": [-0.1, 0.49, 7.7, 8.6, 9.3], "RPBE": [-0.23, 0.56, 7.0, 8.0, 8.7], "bonds_at_the_saddle": "Mo–F 2.97 Å", "log10_prefactor": 12.9}, {"step": "MoF3* → MoF2* + F*", "rev-vdW-DF2": [-0.44, 0.35, 9.0, 9.7, 10.1], "r²SCAN+rVV10": [-0.51, 0.34, 9.2, 9.8, 10.2], "optB88-vdW": [-0.47, 0.33, 9.2, 9.8, 10.3], "RPBE": [-0.25, 0.53, 7.1, 8.1, 8.8], "bonds_at_the_saddle": "Mo–F 2.26 Å", "log10_prefactor": 12.8}, {"step": "MoF2* → MoF* + F*", "rev-vdW-DF2": [0.3, 0.93, 4.0, 5.7, 6.9], "r²SCAN+rVV10": [0.25, 0.94, 3.9, 5.6, 6.8], "optB88-vdW": [0.3, 0.93, 4.0, 5.7, 7.0], "RPBE": [0.15, 0.79, 5.5, 6.9, 8.0], "bonds_at_the_saddle": "Mo–F 2.29 Å", "log10_prefactor": 13.9}, {"step": "MoF* → Mo* + F*", "rev-vdW-DF2": [0.16, 0.58, 6.5, 7.6, 8.3], "r²SCAN+rVV10": [0.12, 0.62, 6.1, 7.2, 8.0], "optB88-vdW": [0.13, 0.55, 6.8, 7.8, 8.5], "RPBE": [0.41, 0.72, 5.0, 6.3, 7.3], "bonds_at_the_saddle": "Mo–F 2.80 Å", "log10_prefactor": 12.7}, {"step": "Mo* → Mo(s)", "reaction_energy_eV": {"rev-vdW-DF2": -1.12, "r²SCAN+rVV10": -1.18, "optB88-vdW": -1.03, "RPBE": -0.99}}]}, {"dose": "CH3CH(CH3)OH", "sum": "5/2 CH3CH(CH3)OH(g) + 5 F* → 5/2 CH3C(CH3)O(g) + 5 HF(g)", "steps": [{"step": "CH3CH(CH3)OH(g) → CH3CH(CH3)OH*", "times": "5/2", "rev-vdW-DF2": [-1.03, 0.0, 5.0, 5.0, 4.9], "r²SCAN+rVV10": [-1.19, 0.0, 5.0, 5.0, 4.9], "optB88-vdW": [-1.08, 0.0, 5.0, 5.0, 4.9], "RPBE": [-0.13, 0.0, 2.0, 1.9, 1.9]}, {"step": "CH3CH(CH3)OH* → CH3CH(CH3)O* + H*", "times": "5/2", "rev-vdW-DF2": [-1.58, 0.28, 11.7, 12.0, 12.1], "r²SCAN+rVV10": [-1.7, 0.29, 11.6, 11.9, 12.1], "optB88-vdW": [-1.6, 0.3, 11.5, 11.8, 12.0], "RPBE": [-1.34, 0.37, 10.8, 11.2, 11.5], "bonds_at_the_saddle": "O–H 1.18 Å", "log10_prefactor": 14.4}, {"step": "CH3CH(CH3)O* → CH3C(CH3)O* + H*", "times": "5/2", "rev-vdW-DF2": [0.02, 0.81, 5.9, 7.1, 8.0], "r²SCAN+rVV10": [-0.02, 0.83, 5.6, 6.9, 7.8], "optB88-vdW": [0.09, 0.9, 4.9, 6.2, 7.3], "RPBE": [0.21, 0.97, 4.2, 5.7, 6.8], "bonds_at_the_saddle": "C–H 1.57 Å", "log10_prefactor": 14.2}, {"step": "CH3C(CH3)O* → CH3C(CH3)O(g)", "times": "5/2", "rev-vdW-DF2": [1.91, 1.91, -1.8, 1.7, 4.1], "r²SCAN+rVV10": [2.15, 2.15, -4.3, -0.3, 2.4], "optB88-vdW": [1.95, 1.95, -2.1, 1.4, 3.9], "RPBE": [0.7, 0.7, 11.2, 12.4, 13.1], "log10_prefactor": 18.6}, {"step": "F* + H* → HF*", "times": "5", "rev-vdW-DF2": [1.68, 1.78, -4.8, -1.6, 0.7], "r²SCAN+rVV10": [1.88, 1.99, -7.1, -3.4, -0.9], "optB88-vdW": [1.73, 1.84, -5.5, -2.2, 0.2], "RPBE": [1.46, 1.62, -3.2, -0.2, 1.9], "bonds_at_the_saddle": "F–H 1.16 Å", "log10_prefactor": 14.1}, {"step": "HF* → HF(g)", "times": "5", "rev-vdW-DF2": [0.32, 0.32, 10.9, 11.4, 11.7], "r²SCAN+rVV10": [0.41, 0.41, 9.9, 10.6, 11.0], "optB88-vdW": [0.32, 0.32, 10.8, 11.3, 11.6], "RPBE": [0.05, 0.05, 13.0, 13.1, 13.1], "log10_prefactor": 14.2}]}]}, "competing_reactions": {"fastest_steps_of_each_reactant_and_ligand": {"MoF5*": [{"step": "MoF5* → MoF4* + F*", "rev-vdW-DF2": [-0.63, 0.09, 11.3, 11.4, 11.6], "r²SCAN+rVV10": [-0.6, 0.08, 11.4, 11.6, 11.7], "optB88-vdW": [-0.64, 0.09, 11.3, 11.5, 11.6], "RPBE": [-0.44, 0.13, 10.9, 11.1, 11.3], "bonds_at_the_saddle": "Mo–F 2.15 Å", "log10_prefactor": 12.3}, {"step": "MoF5* → MoF5(g)", "rev-vdW-DF2": [4.0, 4.0, -23.3, -16.0, -11.0], "r²SCAN+rVV10": [4.52, 4.52, -28.8, -20.6, -14.8], "optB88-vdW": [4.08, 4.08, -24.1, -16.7, -11.6], "RPBE": [2.62, 2.62, -8.6, -3.9, -0.6], "log10_prefactor": 19.2}], "CH3CH(CH3)OH*": [{"step": "CH3CH(CH3)OH* → CH3CH(CH3)O* + H*", "values": "as above"}, {"step": "CH3CH(CH3)OH* → CH3CH(CH3)OH(g)", "rev-vdW-DF2": [1.03, 1.03, 6.5, 8.3, 9.5], "r²SCAN+rVV10": [1.19, 1.19, 4.8, 6.8, 8.2], "optB88-vdW": [1.08, 1.08, 5.9, 7.8, 9.1], "RPBE": [0.13, 0.13, 13.0, 13.1, 13.1], "log10_prefactor": 17.3}, {"step": "CH3CH(CH3)OH* → CH3CH(CH2)OH* + H*", "rev-vdW-DF2": [-0.52, 0.69, 6.6, 7.6, 8.3], "r²SCAN+rVV10": [-0.64, 0.69, 6.6, 7.6, 8.3], "optB88-vdW": [-0.44, 0.77, 5.8, 6.9, 7.7], "RPBE": [-0.16, 0.97, 3.6, 5.1, 6.2], "bonds_at_the_saddle": "C–H 1.54 Å", "log10_prefactor": 13.7}]}, "the_precursor_alone": {"about": "One dose and purge of the precursor on the clean face at 400 °C, in rev-vdW-DF2's simulation.", "gases_given_off_less_taken_up_per_nm2": {"MoF5(g)": -5.7, "MoF4(g)": 1.6, "MoF6(g)": 1.3}, "left_on_each_nm2": {"F*": 14}, "doubt": "For its gases to leave at 400 °C, the model's crowding has to weaken their binding: MoF4's by at least 1.6 eV. On a real face they may stay, or react in another way.", "one_of_its_routes": "MoF5(g) → 1/2 MoF6(g) + 1/2 MoF4(g)", "steps": [{"step": "MoF5(g) → MoF5*", "values": "as above"}, {"step": "MoF5* → MoF4* + F*, with no saddle by assumption", "times": "1/2", "values": "as above"}, {"step": "MoF5* + F* → MoF6*", "times": "1/2", "rev-vdW-DF2": [1.88, -13.0, -8.2, -4.9], "r²SCAN+rVV10": [1.93, -12.4, -7.8, -4.5], "optB88-vdW": [1.82, -11.8, -7.3, -4.1], "RPBE": [1.62, 1.92, -6.4, -2.8, -0.3], "bonds_at_the_saddle": "Mo–F 3.35 Å", "log10_prefactor": 14.0}, {"step": "MoF6* → MoF6(g)", "times": "1/2", "rev-vdW-DF2": [2.59, 2.59, -11.7, -7.1, -3.8], "r²SCAN+rVV10": [3.37, 3.37, -20.0, -13.9, -9.7], "optB88-vdW": [2.81, 2.81, -14.0, -8.9, -5.4], "RPBE": [1.46, 1.46, 0.3, 2.9, 4.6], "log10_prefactor": 15.7}, {"step": "MoF4* → MoF4(g)", "times": "1/2", "rev-vdW-DF2": [4.34, 4.34, -26.1, -18.2, -12.7], "r²SCAN+rVV10": [4.5, 4.5, -27.8, -19.6, -13.9], "optB88-vdW": [4.35, 4.35, -26.2, -18.3, -12.8], "RPBE": [2.77, 2.77, -9.4, -4.5, -1.0], "log10_prefactor": 19.9}]}, "by_thermodynamics": {"about": "Each reactant's most favourable overall reaction by itself or with the film, whatever its rate, among the calculated solids and this network's gases, by rev-vdW-DF2's free energy at 300 °C.", "MoF5": {"reaction": "MoF5(g) → 1/6 Mo(s) + 5/6 MoF6(g)", "electronic energy, and free energy at 200, 300 and 400 °C with each gas at 1 bar, in eV": {"rev-vdW-DF2": [-0.58, -0.21, -0.13, -0.06], "r²SCAN+rVV10": [-0.43, -0.06, 0.01, 0.08], "optB88-vdW": [-0.53, -0.16, -0.09, -0.02], "RPBE": [-0.28, 0.09, 0.17, 0.24]}, "agreement": "The functionals disagree on the sign at 300 °C, where they differ by up to 0.30 eV."}, "CH3CH(CH3)OH": {"reaction": "13/2 Mo(s) + CH3CH(CH3)OH(g) → 3 Mo2C(s) + 1/2 MoO2(s) + 4 H2(g)", "electronic energy, and free energy at 200, 300 and 400 °C with each gas at 1 bar, in eV": {"rev-vdW-DF2": [-1.43, -3.79, -4.09, -4.41], "r²SCAN+rVV10": [-0.98, -3.34, -3.64, -3.96], "optB88-vdW": [-1.47, -3.83, -4.13, -4.45], "RPBE": [-0.16, -2.52, -2.82, -3.14]}, "agreement": "The functionals agree on the sign at 300 °C, where they differ by up to 1.31 eV, or 36% of its mean size."}}, "decomposition_in_the_gas": {"method": "Single points in Gaussian bases in our DFT code, on PBE0-D3(BJ) structures, for the single steps that a search with the learned potential OrbMol-v2 found likeliest. Saddles have transition-state theory's rates, and bonds that break without one a ceiling, from rejoining at every collision. The rates are for 10 Pa of the vapour in 100 Pa of N2, and are forward ones alone, so less is lost where the products rejoin. Surfaces, chains and routes of several steps aren't counted, and can be far faster. Against 5 measured rates of silanes' and aluminium alkyls' eliminations at high pressure, the rates were off by a mean factor of 18.1 in ωB97M-V, 19.8 in PBE0-D3(BJ) and 86.0 in r²SCAN-D4. As free-energy barriers, in ωB97M-V, 8 differences between them of over 0.2 eV (0.68 on average) were 29% off, and 100% had the right sign. So ωB97M-V missed our pass mark (tenfold, with differences under 50% off and 85% right in sign). No transition metal's rate was checked, nor the slowing at low pressure. These rates aren't in the simulation.", "MoF5": {"fastest_at_400_°C": "MoF5 → MoF4 + F", "log10 of a ceiling on the calculated channels' forward rate per second at 200, 300 and 400 °C": {"ωB97M-V": [-25.5, -18.1, -12.9], "PBE0-D3(BJ)": [-25.1, -17.8, -12.7], "r²SCAN-D4": [-29.7, -21.5, -15.8], "ωB97M(2)": [-26.7, -18.9, -13.6], "CCSD(T)": [-25.3, -17.9, -12.8]}, "notes_on_the_results": {"doubts": ["The splitting of Mo2F10 or Mo3F15 isn't counted as decomposition. In ωB97M-V, 0.483% of the formula units in 10 Pa are single MoF5 at 100 °C, and 100% at 400 °C. The total lacks their reactions with each other, and the oligomers' own channels."]}}, "CH3CH(CH3)OH": {"fastest_at_400_°C": "CH3CH(CH3)OH → CH3CHCH2 + H2O", "log10 of the calculated channels' forward rate per second at 200, 300 and 400 °C": {"ωB97M-V": [-16.1, -10.9, -7.3], "PBE0-D3(BJ)": [-15.7, -10.5, -6.9], "r²SCAN-D4": [-14.0, -9.2, -5.6], "ωB97M(2)": [-16.6, -11.3, -7.6], "CCSD(T)": [-16.9, -11.6, -7.8]}}}}, "simulated_growth": {"about": "Simulated every 25 °C. Growth is the metal's atoms a nm² in the last cycle, and counts from 0.15. It's unlimited, as in chemical vapour deposition, if it's over 30 or if a dose of the precursor by itself still deposits over a quarter as much after 200 to 1,900 s of it, on the shared steps, which lack any traps or routes that this cycle's add. That deposit may then still be changing, by tenfold or more. What one reactant deposits otherwise is named at about that share, and etching is a net loss of the metal. Such rates assume an endless supply of gas. Self-limited growth needn't be saturated, since the cycle may clear the residues that stop a reactant by itself. A window is where growth is self-limited, the metal's share of the deposit is within 9 at.% of the film's, the precursor doesn't go on depositing with its residues, and no foreign solid is named. One is named only if it's favoured at the end of every dose (in unlimited growth, of the precursor's), among the elements and the incomplete set of compounds, nearly all binary, that were calculated. The face also has to hold over one atom a nm² of each of its foreign elements, even if only in whole ligands, so a solid may be favoured within a window too. Of several, the one that gains most for each of its atoms is named, though another may be more stable. Where the cycles swing, and no solid passes that test in all of them, one that passes it in over half of them is named. All four functionals put every checked deposition from a halide, a carbonyl or RuO4 too far uphill, by about half of its enthalpy's mean size, so a lack of growth, or etching, may be false even where they agree.", "doubt": "MoF4 leaves as fast as its vapour pressure in the model allows at 100 °C in rev-vdW-DF2; 175 to 225 °C in r²SCAN+rVV10; 150 to 175 °C in optB88-vdW. That rate is an upper bound, and the pressure can be several powers of ten off, so any etching, onset or end of growth there is unsure. Up to 400 °C the film is etched as MoF4 in only some functionals (350 to 400 °C in RPBE), so that may be their error.", "rev-vdW-DF2": {"outcomes": {"50 to 550 °C": "no growth of Mo", "575 to 650 °C": "no growth of Mo, with solid C favoured"}, "°C": [100, 150, 200, 250, 300, 350, 400], "Mo in a cycle": [0, 0, 0, 0, 0, 0, 0], "Mo from the precursor alone": [0, 0, 0, 0, 0, 0, 0], "still_changing_in_the_last_cycle": "650 °C", "at_400_°C_where_the_cycles_give_no_growth": {"left_on_each_nm2": {"F*": 14}}}, "r²SCAN+rVV10": {"outcomes": {"50 to 150 °C": "no growth of Mo", "175 to 225 °C": "unlimited growth", "250 to 400 °C": "no growth of Mo, with solid MoF3 favoured", "425 to 650 °C": "no growth of Mo"}, "°C": [100, 150, 200, 250, 300, 350, 400], "Mo in a cycle": [0, 0.098, 0.7, 0, 0, 0, 0], "Mo from the precursor alone": [0.011, 0.073, 0.73, 0, 0, 0, 0], "at_150_°C_where_the_cycles_give_no_growth": {"left_on_each_nm2": {"F*": 9.7, "MoF5*": 1.2, "MoF4*": 0.13}, "most_limiting_step": "MoF5* + F* → MoF6*, in the dose and purge of MoF5. Made ten times faster both ways, it raises the growth a few cycles later from 0.098 to 0.62, the most of 5 tried that pile up no residue. Over the last 20 of 200 more cycles the mean growth is 0.62 with that haste, and 0.098 without."}}, "optB88-vdW": {"outcomes": {"50 to 125 °C": "no growth of Mo", "150 °C": "unlimited growth", "175 °C": "no growth of Mo", "200 to 400 °C": "no growth of Mo, with solid MoF3 favoured", "425 to 525 °C": "no growth of Mo", "550 to 650 °C": "no growth of Mo, with solid C favoured"}, "°C": [100, 150, 200, 250, 300, 350, 400], "Mo in a cycle": [0.011, 0.27, 0, 0, 0, 0, 0], "Mo from the precursor alone": [0.021, 0.23, 0, 0, 0, 0, 0], "still_changing_in_the_last_cycle": "600 to 650 °C", "where_the_layer_swings_from_cycle_to_cycle_so_that_the_last_ones'_mean_is_given": "575 °C", "at_125_°C_where_the_cycles_give_no_growth": {"left_on_each_nm2": {"F*": 8.7, "MoF4*": 0.79, "MoF5*": 0.59, "MoF3*": 0.071}, "most_limiting_step": "MoF5* + F* → MoF6*, in the dose and purge of MoF5. Made ten times faster both ways, it raises the growth a few cycles later from 0.091 to 0.49, the most of 5 tried that pile up no residue. Over the last 20 of 200 more cycles the mean growth is 0.49 with that haste, and 0.091 without."}}, "RPBE": {"outcomes": {"50 to 325 °C": "no growth of Mo", "350 to 400 °C": "etching", "425 to 650 °C": "etching, with solid Mo2C favoured"}, "°C": [100, 150, 200, 250, 300, 350, 400], "Mo in a cycle": [0, 0, 0, 0, 0, -0.61, -0.5], "Mo from the precursor alone": [0, 0, 0, 0, 0, 0, -0.5], "at_325_°C_where_the_cycles_give_no_growth": {"left_on_each_nm2": {"F*": 14}}}, "rev-vdW-DF2, if every adsorbate crowds every other": {"50 to 550 °C": "no growth of Mo", "575 °C": "no growth of Mo, with solid C favoured", "600 °C": "no growth of Mo, with solid MoC favoured", "625 to 650 °C": "self-limited growth, with solid MoC favoured"}, "rev-vdW-DF2, if a metal atom can join or leave the film with one halogen, as at a kink": {"50 to 450 °C": "no growth of Mo", "475 to 650 °C": "no growth of Mo, with solid C favoured"}}, "one_simulated_cycle": {"about": "Cycle 52 of rev-vdW-DF2's simulation at 400 °C, on each nm². Only the largest amounts are given.", "doses": [{"dose": "MoF5", "gases_given_off_less_taken_up": {"MoF5(g)": -2.5, "MoF6(g)": 1.3, "MoF4(g)": 1.3}, "left_after_its_purge": {"F*": 14}}, {"dose": "CH3CH(CH3)OH", "gases_given_off_less_taken_up": {}, "left_after_its_purge": {"F*": 14}}]}, "simulated_window_up_to_400_°C": {"rev-vdW-DF2": "none", "r²SCAN+rVV10": "none", "optB88-vdW": "none", "RPBE": "none", "agreement": "No functional has one.", "rev-vdW-DF2, if every adsorbate crowds every other": "none", "rev-vdW-DF2, if a metal atom can join or leave the film with one halogen, as at a kink": "none"}}